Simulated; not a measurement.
{"formula": "InMo6Se4S4", "space_group": "P1", "property": "orbital make-up of the electronic states", "method": {"name": "r²SCAN, with Löwdin's projections of the states", "program": "our DFT code", "known_error": "In our tests on 61 crystals, our DFT code and VASP agreed within 0.05 eV on a centre and 1 point on a share nine times in ten, but another choice of orbitals often changes a share by 10 to 60% of itself, and typically moves a centre by 0.1 eV, or by 0.3 for an early metal's d and 0.7 for a metal's p."}, "notes": ["Our DFT code projects the states on free atoms' orbitals, made orthogonal by Löwdin's method, and our own script averages over energy, so counts and shares are approximate.", "A shell's centre is the mean energy of the middle 80% of its filled states, over all its element's atoms, and its marks are the means around their 10% and 90% points. Its count includes its share of the bonds, so a formally empty shell has one too.", "Energies are from the Fermi level, and states are counted down to −17 eV. A shell may have gaps between its marks, so its centre is a mean and needn't be a level. Weight in a distant band can pull a mark far out, and the centre too.", "Densities of states are of both spins, and are converged to about 5%, except beside narrow peaks and in dips. Those at the Fermi level are averaged over about 0.1 eV, so beside a steep edge they take in its tail.", "The rest of the states lies in shells that aren't named, such as most elements' outer s, or in no orbital, as between the atoms. Most metals' empty p shells aren't projected on, so their neighbours' counts and shares take in part of that weight.", "These states are calculated without spin–orbit coupling, which would split In 5p and Se 4p."], "caution": "The crystal's structure or ground state is in some doubt; see the notes after the results.", "structure": {"cell": {"a": 6.715, "b": 6.686, "c": 6.783, "alpha": 93.7, "beta": 95.68, "gamma": 92.66}, "sites": [["In", "1a", 0, 0, 0], ["Mo", "1a", 0.2469, 0.6257, 0.3093], ["Mo", "1a", 0.4249, 0.3062, 0.4408], ["Mo", "1a", 0.4707, 0.6658, 0.6602], ["Mo", "1a", 0.5608, 0.487, 0.1328], ["Mo", "1a", 0.5984, 0.8377, 0.3506], ["Mo", "1a", 0.7813, 0.5242, 0.4915], ["Se", "1a", 0.1478, 0.4505, 0.6249], ["Se", "1a", 0.3811, 0.8138, 0.0153], ["Se", "1a", 0.6451, 0.3405, 0.7733], ["Se", "1a", 0.7543, 0.1959, 0.2716], ["S", "1a", 0.2378, 0.3107, 0.1148], ["S", "1a", 0.3034, 0.9463, 0.5069], ["S", "1a", 0.7948, 0.8475, 0.6761], ["S", "1a", 0.8764, 0.6897, 0.186]], "relaxed_in": "r²SCAN", "starting_structure": "a calculated one from the Materials Project"}, "values": {"filled_shells": {"In 5s": {"electrons_per_atom": 1.2, "centre_eV": -5.34, "lower_mark_eV": -10.7, "upper_mark_eV": -1.1}, "In 5p": {"electrons_per_atom": 1.4, "centre_eV": null, "lower_mark_eV": null, "upper_mark_eV": -1.3}, "Mo 4d": {"electrons_per_atom": 5.2, "centre_eV": -2.51, "lower_mark_eV": -6.5, "upper_mark_eV": -0.5}, "Se 4p": {"electrons_per_atom": 4.4, "centre_eV": -3.42, "lower_mark_eV": -5.5, "upper_mark_eV": -1.2}, "S 3p": {"electrons_per_atom": 4.5, "centre_eV": -3.89, "lower_mark_eV": -6.0, "upper_mark_eV": -1.5}}, "states_at_the_fermi_level_per_eV_per_atom": 0.5, "mean_states_per_eV_per_atom_in_ranges_from_the_fermi_level": {"−1.5 to 0 eV": 0.74, "−0.3 to 0 eV": 0.62, "0 to 0.3 eV": 0.22, "0 to 1.5 eV": 0.13}, "shares_at_the_fermi_level_percent": {"Mo 4d": 67, "Se 4p": 15, "S 3p": 12, "In 5s": 1, "In 5p": 1, "the rest": 4}, "states_at_the_fermi_level_per_eV_per_atom_of_its_element": {"In 5s": 0.069, "In 5p": 0.059, "Mo 4d": 0.84, "Se 4p": 0.28, "S 3p": 0.23}}, "ground_state": {"method": "r²SCAN", "program": "our DFT code", "energy_above_hull_meV_per_atom": 15, "magnetic_order": "none"}, "notes_on_the_results": {"notes": ["Part of In 5p lies far down, among the s bands, which pull its lower mark down to −13.8 eV, and can pull its centre too, which comes out at −6.69 eV, so neither is given as a value.", "Within 1.5 eV of the Fermi level the density of states, per eV and atom and averaged over about 0.1 eV, is highest (0.92) at −0.50 eV. Unaveraged, it is under 0.002, as in a gap or a very light band, from about +0.88 to +1.53 eV.", "The remaining notes are on the crystal's structure and ground state.", "The crystal's relaxation moved far from the starting structure."]}, "run_times": {"this_property": ["Our DFT code, r²SCAN single point with density of states (15 atoms, 6×6×6 k-mesh, 10×10×10 k-mesh for the density of states): 5.5 min on 16 vCPUs (Intel Xeon)."]}}